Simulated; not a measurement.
{"formula": "ZrTi2Ni2Pd2As4", "space_group": "Pm", "property": "plasma frequency and Fermi velocity", "method": {"name": "r²SCAN", "program": "The DFT code and BoltzTraP2 26.3.1", "known_error": "In our tests on 28 metals, its plasma frequencies missed the measured ones by 13% in the median and were mostly too high, most of all in the magnets Fe and FeSn, at 1.7 and 2.6 times the measured."}, "notes": ["BoltzTraP2 interpolated the bands from 819 irreducible k-points. The sums over the Fermi surface are at 300 K, without spin–orbit coupling. The plasma frequency is Drude's, unscreened. All electrons are taken to have one mean free path λ, which isn't calculated. Correlations that make electrons heavier are left out."], "caution": "Some of these results are doubtful; see the notes after them.", "structure": {"cell": {"a": 6.324, "b": 3.785, "c": 7.435, "beta": 91.25}, "sites": [["Zr", "1a", 0, 0, 0], ["Ti", "1b", 0.0734, 0.5, 0.3795], ["Ti", "1b", 0.5664, 0.5, 0.4919], ["Ni", "1a", 0.3916, 0, 0.2499], ["Ni", "1a", 0.9053, 0, 0.6272], ["Pd", "1b", 0.1763, 0.5, 0.7498], ["Pd", "1b", 0.6845, 0.5, 0.1147], ["As", "1a", 0.2956, 0, 0.5545], ["As", "1a", 0.7842, 0, 0.3284], ["As", "1b", 0.2924, 0.5, 0.0823], ["As", "1b", 0.764, 0.5, 0.7852]], "relaxed_in": "r²SCAN", "starting_structure": "a calculated one from the Open Quantum Materials Database"}, "values": {"plasma_frequency_eV": 0.92, "rms_fermi_velocity_1e5_m_per_s": 1.98, "resistivity_times_mean_free_path_1e-16_ohm_m2": 125, "lowest_plasma_frequency_eV": 0.68, "highest_plasma_frequency_eV": 1.11, "resistivity_times_mean_free_path_along_best_axis_1e-16_ohm_m2": 90.6, "resistivity_times_mean_free_path_along_worst_axis_1e-16_ohm_m2": 221}, "ground_state": {"method": "r²SCAN", "program": "dft", "energy_above_hull_meV_per_atom": 16, "magnetic_order": "none"}, "notes_on_the_results": {"notes": ["The plasma frequency is 1.11 eV along b, 0.93 at 11° from the normal to the bc plane and 0.68 at 11° from c, with a root mean square of 0.92. On their own k-mesh, these sums have 0.13 states per eV and atom at the Fermi level.", "The resistivity times λ is 90.6 × 10⁻¹⁶ Ω m² along b, 119 at 9° from the normal to the bc plane and 221 at 9° from c, with a harmonic mean of 125.", "In this method it has few carriers, whose number rests on a slight overlap of the bands, so these figures are only rough."]}, "run_times": {"this_property": ["r²SCAN single point with band energies, 5 runs (11 atoms, 240 k-points): from 25 s (bands at 124 k-points) to 52 s (bands at 819 k-points) on 16 vCPUs (AMD EPYC), summing to 3.0 min.", "BoltzTraP2, band interpolation and Boltzmann transport, 3 runs (11 atoms, 4 bands): from 3 s (124 irreducible k-points) to 4 s (819 irreducible k-points) on 4 vCPUs (Intel Xeon), summing to 10 s.", "Together these used 48 vCPU-minutes."]}}